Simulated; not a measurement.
{"material": "NiAl(110) on Mo-ended Mo₃Si(001) (A15 structure)", "family": "metal films on silicides and a germanide", "design": {"metal": "NiAl(110)", "substrate": "Mo3Si(001):Mo"}, "interface": "NiAl(110) on Mo-ended Mo₃Si(001) (A15 structure)", "metal_structure": "caesium chloride", "model": "A clean film on a clean face, at 0 K. It is strained to a common cell with at least six of its atoms to a layer, and never to a smaller one or a multiple of that, even where the two lattices match, so it usually meets the face at many different sites. The work of adhesion is the work to part them, or twice the metal's surface energy if that is less. The contact angle follows from it by the Young–Dupré equation.", "method": "r²SCAN+rVV10 with PAW at 450 eV, in the DFT code. The learned potential PET-MAD searched for the face's reconstruction and the film's placing, and DFT relaxed the lowest that it found, with the ceramic's lower half held and the film's outer layers rigid. There is no dipole correction. Each material's crystal and surface energy, and an insulator's band edges, were calculated once beforehand, and aren't among this design's timed runs.", "check_against_measurements": {"summary": "No measurement of wetting was found for these crystals, so the values are unchecked. On insulating oxides and halides, the same method's changes were 0.73 J/m² off, against 0.84 for predicting none.", "properties": {}}, "warnings": ["This face's ending names its highest atoms, or an ionic crystal's highest cation, which needn't make up its whole outer plane.", "The film is perfectly ordered, and none of its elements is let gather at a face. Its contact angle is only formal."], "work_of_adhesion_J_per_m2": 3.37, "work_to_part_J_per_m2": 3.37, "work_to_part_before_sides_relax_J_per_m2": 4.89, "work_to_part_by_PET_MAD_J_per_m2": 2.76, "given_back_as_sides_relax_J_per_m2": {"film": 1.45, "ceramic": 0.08}, "contact_angle_degrees": 47, "metal_surface_energy_J_per_m2": 2.0, "ceramic_surface_energy_mean_of_both_faces_J_per_m2": 3.13, "first_layer_above_highest_ceramic_atom_angstrom": 1.54, "first_layer_to_nearest_ceramic_atom": {"Al–Mo": {"least_angstrom": 2.34, "mean_angstrom": 2.75, "film_atoms": 6, "film_atoms_near_the_least": 2, "near_means_within_angstrom": 0.35}, "Al–Si": {"least_angstrom": 2.69, "mean_angstrom": 3.4, "film_atoms": 6, "film_atoms_near_the_least": 3, "near_means_within_angstrom": 0.35}, "Ni–Mo": {"least_angstrom": 2.26, "mean_angstrom": 2.62, "film_atoms": 6, "film_atoms_near_the_least": 2, "near_means_within_angstrom": 0.35}, "Ni–Si": {"least_angstrom": 2.42, "mean_angstrom": 3.22, "film_atoms": 6, "film_atoms_near_the_least": 3, "near_means_within_angstrom": 0.35}}, "in_the_top_angstrom_of_a_cell_of_the_bare_face": "1 Mo and 1 Si", "area_angstrom2": 71.3, "film_principal_strains": [0.0446, -0.0151], "angle_as_laid_between_film_shortest_in_plane_bond_and_face_shortest_repeat_degrees": 0.0, "k_mesh": [5, 2, 1], "crystals": ["Mo₃Si is indexed in Pm-3n, with a = 4.874 Å, as DFT relaxed it. It started from the Crystallography Open Database's entry 1539541, which PET-MAD relaxed first.", "NiAl is indexed in Pm-3m, with a = 2.857 Å, as DFT relaxed it. It started from the Crystallography Open Database's entry 9008802, which PET-MAD relaxed first."], "structure_relaxed_by_PET_MAD": {"cell_angstrom": [[4.874, 0.0, 0.0], [0.0, 14.622, 0.0], [0.0, 0.0, 27.268]], "elements": ["Mo", "Mo", "Mo", "Mo", "Mo", "Mo", "Si", "Si", "Si", "Mo", "Mo", "Mo", "Mo", "Mo", "Mo", "Mo", "Mo", "Mo", "Si", "Si", "Si", "Mo", "Mo", "Mo", "Mo", "Mo", "Mo", "Mo", "Mo", "Mo", "Si", "Si", "Si", "Mo", "Mo", "Mo", "Mo", "Mo", "Mo", "Mo", "Mo", "Mo", "Si", "Si", "Si", "Mo", "Mo", "Mo", "Al", "Al", "Al", "Al", "Al", "Al", "Ni", "Ni", "Ni", "Ni", "Ni", "Ni", "Al", "Al", "Al", "Al", "Al", "Al", "Ni", "Ni", "Ni", "Ni", "Ni", "Ni", "Al", "Al", "Al", "Al", "Al", "Al", "Ni", "Ni", "Ni", "Ni", "Ni", "Ni", "Al", "Al", "Al", "Al", "Al", "Al", "Ni", "Ni", "Ni", "Ni", "Ni", "Ni"], "positions_angstrom": [[1.236, 14.621, 5.65], [1.236, 4.873, 5.65], [1.236, 9.747, 5.65], [3.637, 0.001, 5.65], [3.637, 4.875, 5.65], [3.637, 9.749, 5.65], [2.436, 2.437, 5.5], [2.436, 7.311, 5.5], [2.436, 12.185, 5.5], [4.874, 2.437, 6.526], [4.874, 7.311, 6.526], [4.874, 12.185, 6.526], [2.437, 3.648, 7.917], [2.437, 8.522, 7.917], [2.437, 13.396, 7.917], [2.437, 1.226, 7.917], [2.437, 6.1, 7.917], [2.437, 10.974, 7.917], [4.874, -0.0, 7.918], [4.874, 4.874, 7.918], [4.874, 9.748, 7.918], [0.0, 2.437, 9.074], [0.0, 7.311, 9.074], [0.0, 12.185, 9.074], [1.2, -0.004, 10.352], [1.222, 4.876, 10.352], [1.226, 9.754, 10.354], [3.637, -0.003, 10.347], [3.658, 4.874, 10.349], [3.662, 9.753, 10.355], [2.435, 2.44, 10.368], [2.449, 7.32, 10.374], [2.429, 12.191, 10.382], [4.865, 2.436, 11.543], [4.894, 7.32, 11.557], [4.86, 12.188, 11.523], [2.438, 3.649, 12.813], [2.458, 8.54, 12.824], [2.398, 13.41, 12.836], [2.39, 1.204, 12.786], [2.485, 6.09, 12.796], [2.432, 10.97, 12.827], [4.828, 0.012, 12.839], [4.902, 4.873, 12.813], [4.886, 9.753, 12.832], [-0.112, 2.42, 13.923], [0.091, 7.32, 13.944], [-0.024, 12.211, 13.851], [4.714, 11.871, 16.166], [6.172, 9.671, 15.388], [8.339, 14.451, 15.397], [3.8, 19.368, 15.319], [6.923, 16.996, 15.454], [7.532, 21.861, 15.44], [7.216, 12.101, 15.458], [3.726, 9.794, 14.961], [5.928, 14.595, 15.011], [6.201, 19.505, 14.895], [4.335, 16.805, 16.152], [5.198, 21.524, 16.165], [6.402, 13.169, 17.659], [7.855, 10.641, 17.662], [4.835, 15.385, 17.803], [6.38, 20.291, 17.696], [8.014, 18.019, 17.799], [4.522, 22.969, 17.753], [5.496, 10.585, 17.857], [6.964, 22.839, 17.669], [3.87, 13.119, 17.857], [5.622, 17.952, 17.799], [7.26, 15.593, 17.61], [3.876, 20.402, 17.81], [4.705, 11.87, 19.748], [6.33, 9.433, 19.748], [7.954, 14.307, 19.748], [4.705, 19.181, 19.748], [6.33, 16.744, 19.748], [7.954, 21.618, 19.748], [7.142, 11.87, 19.748], [3.893, 9.433, 19.748], [5.517, 14.307, 19.748], [7.142, 19.181, 19.748], [3.893, 16.744, 19.748], [5.517, 21.618, 19.748], [6.33, 13.088, 21.768], [7.954, 10.651, 21.768], [4.705, 15.525, 21.768], [6.33, 20.399, 21.768], [7.954, 17.962, 21.768], [4.705, 22.836, 21.768], [5.517, 10.651, 21.768], [7.142, 22.836, 21.768], [3.892, 13.088, 21.768], [5.517, 17.962, 21.768], [7.142, 15.525, 21.768], [3.892, 20.399, 21.768]]}, "structure_relaxed_by_DFT": {"cell_angstrom": [[4.874, 0.0, 0.0], [0.0, 14.622, 0.0], [0.0, 0.0, 27.268]], "elements": ["Mo", "Mo", "Mo", "Mo", "Mo", "Mo", "Si", "Si", "Si", "Mo", "Mo", "Mo", "Mo", "Mo", "Mo", "Mo", "Mo", "Mo", "Si", "Si", "Si", "Mo", "Mo", "Mo", "Mo", "Mo", "Mo", "Mo", "Mo", "Mo", "Si", "Si", "Si", "Mo", "Mo", "Mo", "Mo", "Mo", "Mo", "Mo", "Mo", "Mo", "Si", "Si", "Si", "Mo", "Mo", "Mo", "Al", "Al", "Al", "Al", "Al", "Al", "Ni", "Ni", "Ni", "Ni", "Ni", "Ni", "Al", "Al", "Al", "Al", "Al", "Al", "Ni", "Ni", "Ni", "Ni", "Ni", "Ni", "Al", "Al", "Al", "Al", "Al", "Al", "Ni", "Ni", "Ni", "Ni", "Ni", "Ni", "Al", "Al", "Al", "Al", "Al", "Al", "Ni", "Ni", "Ni", "Ni", "Ni", "Ni"], "positions_angstrom": [[1.236, 14.621, 5.65], [1.236, 4.873, 5.65], [1.236, 9.747, 5.65], [3.637, 0.001, 5.65], [3.637, 4.875, 5.65], [3.637, 9.749, 5.65], [2.436, 2.437, 5.5], [2.436, 7.311, 5.5], [2.436, 12.185, 5.5], [4.874, 2.437, 6.526], [4.874, 7.311, 6.526], [4.874, 12.185, 6.526], [2.437, 3.648, 7.917], [2.437, 8.522, 7.917], [2.437, 13.396, 7.917], [2.437, 1.226, 7.917], [2.437, 6.1, 7.917], [2.437, 10.974, 7.917], [4.874, -0.0, 7.918], [4.874, 4.874, 7.918], [4.874, 9.748, 7.918], [0.0, 2.437, 9.074], [0.0, 7.311, 9.074], [0.0, 12.185, 9.074], [1.201, 0.002, 10.369], [1.222, 4.872, 10.376], [1.227, 9.749, 10.371], [3.64, 0.0, 10.368], [3.66, 4.877, 10.371], [3.662, 9.746, 10.376], [2.434, 2.439, 10.342], [2.448, 7.313, 10.355], [2.43, 12.189, 10.354], [4.86, 2.439, 11.522], [4.898, 7.314, 11.54], [4.861, 12.192, 11.501], [2.436, 3.642, 12.805], [2.461, 8.54, 12.818], [2.406, 13.398, 12.818], [2.397, 1.204, 12.775], [2.482, 6.093, 12.802], [2.432, 10.98, 12.8], [4.839, 0.011, 12.862], [4.903, 4.872, 12.836], [4.888, 9.744, 12.858], [-0.12, 2.429, 13.884], [0.079, 7.321, 13.924], [-0.017, 12.204, 13.818], [4.719, 11.873, 16.128], [6.164, 9.67, 15.32], [8.342, 14.452, 15.326], [3.798, 19.358, 15.29], [6.882, 16.987, 15.446], [7.551, 21.865, 15.439], [7.224, 12.117, 15.395], [3.719, 9.793, 14.975], [5.926, 14.58, 15.067], [6.206, 19.466, 14.913], [4.294, 16.802, 16.098], [5.24, 21.511, 16.126], [6.416, 13.177, 17.567], [7.832, 10.645, 17.565], [4.882, 15.372, 17.699], [6.398, 20.258, 17.614], [8.008, 18.032, 17.724], [4.466, 23.002, 17.618], [5.479, 10.58, 17.81], [6.912, 22.839, 17.628], [3.877, 13.123, 17.81], [5.616, 17.935, 17.711], [7.309, 15.583, 17.56], [3.888, 20.422, 17.733], [4.706, 11.872, 19.658], [6.33, 9.435, 19.658], [7.955, 14.309, 19.658], [4.706, 19.183, 19.658], [6.33, 16.746, 19.658], [7.955, 21.62, 19.658], [7.143, 11.872, 19.658], [3.894, 9.435, 19.658], [5.518, 14.309, 19.658], [7.143, 19.183, 19.658], [3.894, 16.746, 19.658], [5.518, 21.62, 19.658], [6.33, 13.09, 21.678], [7.955, 10.654, 21.678], [4.706, 15.528, 21.678], [6.33, 20.402, 21.678], [7.955, 17.965, 21.678], [4.706, 22.839, 21.678], [5.518, 10.654, 21.678], [7.143, 22.839, 21.678], [3.893, 13.09, 21.678], [5.518, 17.965, 21.678], [7.143, 15.528, 21.678], [3.893, 20.402, 21.678]]}, "run_times": ["search of a film's placings with PET-MAD (96 atoms): 122 s on 16 vCPUs (AMD EPYC).", "r²SCAN+rVV10 relaxation of a slab, 5 runs (48 to 96 atoms): 48 to 573 s each on 16 vCPUs (AMD EPYC)."]}